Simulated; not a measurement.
{"formula": "Mg2Co2AgZn5", "space_group": "P4/mbm", "property": "magnetic ground state among collinear orders", "method": {"name": "r²SCAN", "program": "dft", "known_error": "On metals of V to Ni other than oxides and halides in our tests, it told rightly whether a magnet has a net moment or is an antiferromagnet in 82 of 96, made strong magnets' net moments 14% too large on average, and gave moments to 13 of 22 that have no magnetic order. Its competing phases and elements may have used any of our builds. Put on one zero, their energies agreed within 0.13 meV per atom in nine of ten, but about one magnetic run in fifty ended in another state."}, "notes": ["The moments are spins alone, and a site's is that within a sphere whose radius is about 0.4 of its atom's shortest bond.", "r²SCAN puts the magnetic metals Cr, Fe and Co too low in energy beside many of their compounds, so one that has been made can seem unstable, most of all where that element is among its competing phases.", "Plain r²SCAN's moments in the antiferromagnetic metals that we tested were about right where the measured ones are large, but 1 to 2 μB too high where those are about 2 μB or less. Plain r²SCAN also gives moments, small or large, to many metals that have no magnetic order."], "caution": "Some of these results are doubtful; see the notes after them.", "structure": {"cell": {"a": 8.658, "c": 3.988}, "sites": [["Mg", "4g", 0.1831, 0.6831, 0], ["Co", "4g", 0.3939, 0.8939, 0], ["Ag", "2a", 0, 0, 0], ["Zn", "2c", 0, 0.5, 0.5], ["Zn", "8j", 0.0705, 0.2116, 0.5]], "relaxed_in": "r²SCAN", "starting_structure": "a calculated one from the Alexandria database"}, "values": {"magnetic_order": "antiferromagnetic", "kind_of_order_is_decided_in_this_method": true, "net_moment_μB_per_formula_unit": 0.0, "site_moments_μB": {"Mg": 0.0, "Co": [1.23, -1.23]}, "list_of_orders": [{"order": "the ground state's order (spins opposed in none of the Co–Co pairs at 2.62 Å, none at 3.98 Å and half at 5.00 Å)", "energy_meV_per_magnetic_atom": -9.9}, {"order": "parallel spins", "energy_meV_per_magnetic_atom": 0}, {"order": "spins opposed in none of the Co–Co pairs at 2.62 Å, all at 3.98 Å and half at 5.00 Å", "energy_meV_per_magnetic_atom": 7.5}, {"order": "spins opposed in none of the Co–Co pairs at 2.62 Å, all at 3.98 Å and none at 5.00 Å", "energy_meV_per_magnetic_atom": 9.2}, {"order": "spins opposed in all of the Co–Co pairs at 2.62 Å, all at 3.98 Å and half at 5.00 Å", "energy_meV_per_magnetic_atom": 75}]}, "ground_state": {"method": "r²SCAN", "program": "dft", "energy_above_hull_meV_per_atom": 140}, "notes_on_the_results": {"notes": ["By their coarse meshes of k-points, the list's energies can be several meV off.", "Spins are parallel out to 4.76 Å, and opposed in half of the Co–Co pairs at 4.99 Å and in half at 6.39 Å. The spins form alternating (110) layers, 1.3 to 3.5 Å apart.", "This is the lowest state found from 12 collinear starts. The list's distances and energies, per Co, are from rougher runs with fewer k-points, on the structure relaxed from parallel spins. With the two compared states relaxed and with the full k-points, this state lies 9.9 meV per Co below parallel spins. The list leaves out further states, from +22 up.", "In its magnetic order, a distortion strains the crystal by up to 0.2%, which is averaged out in the structure that is given."]}}